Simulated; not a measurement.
{"film": "amorphous SiO₂ with one OH group to six Si", "gas": "Xe", "method": "Plane-wave PAW DFT in VASP 6.6.1, at Γ, in fixed periodic cells with one neutral molecule or atom of the gas. The learned potential PET-MAD-S 1.6, with D3, proposed the sites and paths, and chose the optimiser's steps. Any structure here was then relaxed on r²SCAN+rVV10's own forces, with a cutoff of 400 eV and VASP's standard PAW datasets for most non-metals. Those settings also gave the vibrations, and leave multiple bonds such as N₂'s about 1% too long. Energies are single points at those structures, with more accurate datasets and a cutoff of 600 eV, in r²SCAN+rVV10, rev-vdW-DF2, PBE0-D3(BJ) and r²SCAN. The last lacks long-range dispersion, and any of them may prefer another site or path than the first's. Spin is assumed to be absent. Energies have no zero-point or thermal term, unless they say so.", "cells": "The film is modelled by 5 periodic cells, with no surface, which were chosen from 12 for a low energy and a wide gap. Each was built from chosen groups, with no dangling bond, by Wooten, Winer and Weaire's bond switching on our own rough springs, at a chosen 2.15 g/cm³, so its chemistry is assumed, and a deposited film has more defects. The learned potential PET-MAD-S 1.6 then relaxed each, with or without a brief anneal, and kept whichever of 60 or more local disturbances lowered it, and r²SCAN+rVV10 relaxed it to zero stress. This case tried 5 of them, with their atoms relaxed again in VASP.", "check_against_measurements": "This case has no verdict of its own. r²SCAN+rVV10's medians, with zero-point energy, were compared with measurements by marks that were set beforehand. For He, Ne, H₂, O₂, Ar and N₂ in plain, melt-quenched amorphous SiO₂ they're 0.07 eV from silica glass's heats of solution on average, and five bind too strongly. That passes the mark of 0.1 eV, but is 64% of their mean size, so it shows little more than that they're small. SiO₂ of ordinary density that was built by bond switching does the same.", "known_errors": "These are in r²SCAN+rVV10, with percentages of the values' mean size. A case's cells scatter by 0.12 eV (33%) on average, as a standard deviation, so a median of five is itself rough. In cells of 22 films, nearly all of light elements, eight k-points, relaxing at the final settings, or single points in a second code (our DFT code) each moved the value by at most 0.006 eV (under 2%) on average, as did eight copies of the cell with one molecule, in the learned potential. A harder search from another seed found a site more than 0.05 eV lower in 1 of 30 cells, by 0.38 eV (57% of that one).", "film_alone": {"atoms_in_a_cell": {"Si": 36, "O": 75, "H": 6}, "density_g_per_cm3": 2.19, "median_gap_at_Γ_eV": {"r²SCAN+rVV10": 6.13, "rev-vdW-DF2": 5.36, "PBE0-D3(BJ)": 8.2, "r²SCAN": 6.26}}, "definitions": "A cell's energy of solution is that of moving one molecule or atom from the vacuum to the lowest site found in that cell, and is negative where it binds. The gas has to stay whole, with no new covalent bond, though it may bind to a metal's ion, and H₂O, NH₃, HF and H₂ to any cation. The potential relaxed it from dozens of starts in each cell, and r²SCAN+rVV10 from the lowest few of those. A real film also has rare sites that cells so small lack, which could hold the first of a gas more tightly. The gas's vibrations are harmonic, with the film held. One whose force constant is negative or under 0.05 eV/Å² is listed as soft, and is raised to that wherever it's used. The film's strain energy is that of its atoms as they stand, with the gas taken away, minus the relaxed film's. Two of the film's atoms count as bonded up to 0.33 Å beyond their covalent radii's sum, but not a metal to a metal, Si or Ge, nor two cations that only share an edge. A bond is listed as broken or made only if their distance also changes by more than 0.5 Å.", "cells_with_a_value": 5, "median_energy_of_solution_eV": {"r²SCAN+rVV10": -0.29, "rev-vdW-DF2": -0.24, "PBE0-D3(BJ)": -0.32, "r²SCAN": 0.05}, "methods_with_dispersion_agree": {"on_the_sign": true, "spread_eV": 0.08, "as_a_percent_of_r²SCAN+rVV10's": 28}, "r²SCAN+rVV10's_median_with_the_gas's_zero-point_energy_eV": -0.29, "by_cell": {"cell 1": {"energy_above_the_free_gas_eV": {"r²SCAN+rVV10": -0.29, "rev-vdW-DF2": -0.24, "PBE0-D3(BJ)": -0.32, "r²SCAN": 0.05}, "r²SCAN+rVV10": {"zero-point_energy_above_the_free_gas's_eV": 0.01, "gas's_wavenumbers_per_cm": [30, 50, 60], "nearest_contacts_Å": "Xe···O 3.29, Xe···O 3.34, Xe···O 3.39, Xe···O 3.51, Xe···O 3.52, Xe···O 3.59", "gas's_Bader_charge": 0.04, "from_its_centre_to_the_untouched_film's_nearest_atom_Å": 3.24, "film's_largest_move_Å": "O 0.07", "film's_strain_energy_eV": 0.02, "film's_bonds_changed": "none", "film's_atoms_within_4_Å_of_that_centre": "O -1.87 2.48 1.10; O 0.55 -2.04 2.58; O -2.12 -1.39 -2.25; O 1.10 1.02 -3.17; O 2.46 -1.07 -2.27; O 2.83 -0.66 2.11; O -1.30 2.18 -2.90; O -3.03 -2.48 -0.08; O 3.49 1.61 0.87; O -3.19 2.09 -1.16"}}, "cell 2": {"energy_above_the_free_gas_eV": {"r²SCAN+rVV10": -0.43, "rev-vdW-DF2": -0.38, "PBE0-D3(BJ)": -0.46, "r²SCAN": -0.08}, "r²SCAN+rVV10": {"zero-point_energy_above_the_free_gas's_eV": 0.01, "gas's_wavenumbers_per_cm": [30, 40, 50], "nearest_contacts_Å": "Xe···O 3.50, Xe···H 3.51, Xe···O 3.52, Xe···O 3.53, Xe···O 3.65, Xe···O 3.67", "gas's_Bader_charge": 0.04, "from_its_centre_to_the_untouched_film's_nearest_atom_Å": 3.43, "film's_largest_move_Å": "O 0.09", "film's_strain_energy_eV": 0.01, "film's_bonds_changed": "none", "film's_atoms_within_4_Å_of_that_centre": "O 1.89 -2.93 0.25; H 2.51 -2.35 0.70; O 1.86 0.02 -2.99; O 0.71 2.38 2.51; O -3.62 -0.43 0.06; O -0.16 -1.72 -3.24; O -3.00 2.11 -0.07; O -2.62 -0.59 2.53; O 2.19 2.94 -1.15; O -0.62 -3.20 2.18; O -1.14 3.62 1.16; O -1.91 1.92 2.91"}}, "cell 3": {"energy_above_the_free_gas_eV": {"r²SCAN+rVV10": -0.12, "rev-vdW-DF2": 0.0, "PBE0-D3(BJ)": -0.1, "r²SCAN": 0.27}, "r²SCAN+rVV10": {"zero-point_energy_above_the_free_gas's_eV": 0.01, "gas's_wavenumbers_per_cm": [50, 60, 90], "nearest_contacts_Å": "Xe···O 3.22, Xe···O 3.25, Xe···O 3.37, Xe···O 3.41, Xe···O 3.44, Xe···O 3.49", "gas's_Bader_charge": 0.05, "from_its_centre_to_the_untouched_film's_nearest_atom_Å": 2.97, "film's_largest_move_Å": "O 0.28", "film's_strain_energy_eV": 0.09, "film's_bonds_changed": "none", "film's_atoms_within_4_Å_of_that_centre": "O 0.36 1.99 -2.51; O 0.07 -1.16 3.03; O -1.20 1.27 2.88; O -2.75 -1.49 -1.37; O -1.76 0.42 -2.93; O 2.17 -0.97 -2.56; O 1.65 2.47 1.92; O 1.09 -3.11 -1.33; O 2.21 -2.23 1.74; O -2.49 -2.44 1.06; Si 1.68 -1.35 2.99; O 3.64 -0.26 -0.56; O 1.92 3.15 -0.67; Si -1.10 -0.19 3.58; O 2.32 0.12 2.97; Si -3.08 -0.16 -2.21; Si 1.39 -2.35 -2.71; Si 1.82 2.60 -2.20; Si -1.05 1.85 -3.29; O -3.66 1.00 -1.22; Si 1.47 3.63 0.80; O -0.04 -2.07 -3.42"}}, "cell 4": {"energy_above_the_free_gas_eV": {"r²SCAN+rVV10": -0.41, "rev-vdW-DF2": -0.38, "PBE0-D3(BJ)": -0.45, "r²SCAN": -0.09}, "r²SCAN+rVV10": {"zero-point_energy_above_the_free_gas's_eV": 0.01, "gas's_wavenumbers_per_cm": [20, 40, 50], "nearest_contacts_Å": "Xe···O 3.56, Xe···O 3.57, Xe···O 3.60, Xe···O 3.68, Xe···O 3.72, Xe···O 3.72", "gas's_Bader_charge": 0.03, "from_its_centre_to_the_untouched_film's_nearest_atom_Å": 3.49, "film's_largest_move_Å": "O 0.07", "film's_strain_energy_eV": 0.0, "film's_bonds_changed": "none", "film's_atoms_within_4_Å_of_that_centre": "O -2.59 1.17 2.14; O -1.50 -0.94 -3.10; O 3.45 0.62 -0.83; O -0.20 1.82 3.19; O 2.07 2.83 -1.26; O 0.74 -3.53 -0.91; O 0.94 -1.98 -3.08; O -3.81 0.57 -0.18; H -2.96 1.49 -1.97"}}, "cell 5": {"energy_above_the_free_gas_eV": {"r²SCAN+rVV10": -0.09, "rev-vdW-DF2": 0.01, "PBE0-D3(BJ)": -0.09, "r²SCAN": 0.28}, "r²SCAN+rVV10": {"zero-point_energy_above_the_free_gas's_eV": 0.01, "gas's_wavenumbers_per_cm": [30, 70, 80], "nearest_contacts_Å": "Xe···O 3.21, Xe···O 3.31, Xe···O 3.35, Xe···O 3.36, Xe···O 3.42, Xe···O 3.43", "gas's_Bader_charge": 0.05, "from_its_centre_to_the_untouched_film's_nearest_atom_Å": 3.08, "film's_largest_move_Å": "O 0.28", "film's_strain_energy_eV": 0.09, "film's_bonds_changed": "none", "film's_atoms_within_4_Å_of_that_centre": "O 0.20 2.67 1.77; O -0.52 1.46 -2.92; O 2.03 1.31 -2.33; O -0.48 -1.70 2.86; O 0.99 0.39 3.25; O -1.93 -2.83 -0.23; O 0.02 -2.73 -2.16; O -2.18 -1.32 -2.38; H -3.16 0.59 1.56; Si -1.56 -2.69 -1.81; O 2.46 -1.69 -2.10; O -2.91 -1.45 1.72; Si 0.93 0.98 -3.46; Si 0.96 -1.23 3.40; Si 1.01 1.99 3.04; O 0.71 -0.61 -3.65; Si 1.19 -2.00 -3.04; O 2.09 -1.96 2.54; O -3.23 1.56 1.59; O 3.80 1.09 -0.44"}}}, "run_times": ["r²SCAN+rVV10 relaxation and vibrations of the free gas, in VASP (1 atoms): 48 s on 16 vCPUs (AMD EPYC).", "single points in r²SCAN+rVV10, then rev-vdW-DF2, then r²SCAN, then PBE0-D3(BJ), in VASP, 16 runs (1 to 118 atoms): 169 to 1,963 s each on 16 vCPUs (AMD EPYC, Intel Xeon).", "r²SCAN+rVV10 relaxation of the film alone, in VASP, 10 runs (117 atoms): 204 to 2,085 s each on 16 vCPUs (AMD EPYC, Intel Xeon).", "the search for sites and paths with the learned potential PET-MAD-S 1.6, 5 runs (118 atoms): 1,533 to 3,350 s each on 16 vCPUs (AMD EPYC, Intel Xeon).", "r²SCAN+rVV10 relaxation of the gas at a site, in VASP, 12 runs (118 atoms): 203 to 346 s each on 16 vCPUs (AMD EPYC, Intel Xeon).", "r²SCAN+rVV10 search for the saddle at a top, in VASP, 21 runs (118 atoms): 372 to 2,481 s each on 16 vCPUs (AMD EPYC, Intel Xeon).", "r²SCAN+rVV10 relaxations from both sides of the highest top, in VASP, 5 runs (118 atoms): 1,012 to 3,514 s each on 16 vCPUs (AMD EPYC, Intel Xeon).", "single points in r²SCAN+rVV10, in VASP, 10 runs (117 atoms): 230 to 416 s each on 16 vCPUs (AMD EPYC, Intel Xeon).", "r²SCAN+rVV10 vibrations of the gas in the held film, in VASP, 10 runs (118 atoms): 385 to 861 s each on 16 vCPUs (AMD EPYC, Intel Xeon)."]}